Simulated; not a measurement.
{"formula": "HgCdSe2", "space_group": "Cm", "property": "band gap", "method": {"name": "HSE06, without phonons or spin–orbit coupling, but for the values that name the coupling", "program": "dft"}, "notes": ["The change that spin–orbit coupling makes to the gap is from HSE06 made self-consistent with it.", "In our tests on 16 gaps under 4 eV, HSE06 with the coupling was 0.2 eV narrower than measured on average, and it can be 1 eV narrower in an ionic crystal.", "The remaining notes are on the crystal's structure and ground state.", "The ground state's two gaps alone don't show whether spin–orbit coupling has inverted the bands."], "values": {"band_gap_eV": 0.67, "gap_type": "direct", "valence_top_at": "Γ", "conduction_bottom_at": "Γ", "least_direct_gap_eV": 0.67, "band_gap_with_spin_orbit_eV": 0.54, "least_direct_gap_with_spin_orbit_eV": 0.54}, "structure": {"cell": {"a": 16.008, "b": 4.331, "c": 7.487, "beta": 117.76}, "sites": [["Hg", "2a", 0, 0, 0], ["Hg", "2a", 0.249, 0, 0.5837], ["Cd", "2a", 0.4988, 0, 0.4993], ["Cd", "2a", 0.7498, 0, 0.0858], ["Se", "2a", 0.0607, 0, 0.3967], ["Se", "2a", 0.312, 0, 0.3114], ["Se", "2a", 0.563, 0, 0.8946], ["Se", "2a", 0.8118, 0, 0.8143]], "relaxed_in": "r²SCAN+rVV10", "starting_structure": "a calculated one from the Alexandria database"}, "ground_state": {"method": "r²SCAN+rVV10", "program": "dft", "energy_above_hull_meV_per_atom": 19, "band_gap_eV": 0.17, "band_gap_with_spin_orbit_eV": 0.08, "magnetic_order": "none"}, "notes_on_the_results": {"on_the_method": {"known_error": "In our tests on 27 semiconductors to which it gave under 1 eV, HSE06 missed the measured gap by 0.2 eV on average."}}, "run_times": {"this_property": ["HSE06 single point with band energies, 6 runs (8 atoms): from 27 s (36 k-points, bands at 1 k-point) to 1.9 min (80 k-points, bands at 1 k-point) on 16 vCPUs, summing to 5.9 min.", "HSE06+SOC single point (8 atoms, 45 k-points): 3.4 min on 16 vCPUs (AMD EPYC).", "HSE06+SOC single point with band energies (8 atoms, 45 k-points, bands at 5 k-points): 4.1 min on 32 vCPUs (AMD EPYC).", "Together these used 4.6 vCPU-hours."]}}